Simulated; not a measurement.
{"formula": "MgAu12Al6", "space_group": "R-3", "property": "orbital make-up of the electronic states", "method": {"name": "r²SCAN, with Löwdin's projections of the states", "program": "our DFT code", "known_error": "In our tests on 61 crystals, our DFT code and VASP agreed within 0.05 eV on a centre and 1 point on a share nine times in ten, but another choice of orbitals often changes a share by 10 to 60% of itself, and typically moves a centre by 0.1 eV, or by 0.3 for an early metal's d and 0.7 for a metal's p."}, "notes": ["Our DFT code projects the states on free atoms' orbitals, made orthogonal by Löwdin's method, and our own script averages over energy, so counts and shares are approximate.", "A shell's centre is the mean energy of the middle 80% of its filled states, over all its element's atoms, and its marks are the means around their 10% and 90% points. Its count includes its share of the bonds, so a formally empty shell has one too.", "Energies are from the Fermi level, and states are counted down to −12 eV, or −17 for Al 3p. A shell may have gaps between its marks, so its centre is a mean and needn't be a level. Weight in a distant band can pull a mark far out, and the centre too.", "Densities of states are of both spins, and are converged to about 5%, except beside narrow peaks and in dips. Those at the Fermi level are averaged over about 0.1 eV, so beside a steep edge they take in its tail.", "These states are calculated without spin–orbit coupling, which would split Au 5d."], "caution": "Some of these results are doubtful; see the notes after them.", "values": {"filled_shells": {"Au 5d": {"electrons_per_atom": 9.7, "centre_eV": -5.11, "lower_mark_eV": -6.8, "upper_mark_eV": -3.3}, "Al 3p": {"electrons_per_atom": 2.4, "centre_eV": -4.34, "lower_mark_eV": -8.1, "upper_mark_eV": -0.7}}, "states_at_the_fermi_level_per_eV_per_atom": 0.28, "mean_states_per_eV_per_atom_in_ranges_from_the_fermi_level": {"−1.5 to 0 eV": 0.3, "−0.3 to 0 eV": 0.28, "0 to 0.3 eV": 0.25, "0 to 1.5 eV": 0.25}, "shares_at_the_fermi_level_percent": {"Al 3p": 38, "Au 5d": 17, "the rest": 45}, "states_at_the_fermi_level_per_eV_per_atom_of_its_element": {"Au 5d": 0.074, "Al 3p": 0.34}}, "structure": {"cell": {"a": 11.925, "c": 8.085}, "sites": [["Mg", "3a", 0, 0, 0], ["Au", "18f", 0.0168, 0.1467, 0.3504], ["Au", "18f", 0.062, 0.5015, 0.6848], ["Al", "18f", 0.0194, 0.7477, 0.2724]], "relaxed_in": "r²SCAN", "starting_structure": "a calculated one from the Alexandria database"}, "ground_state": {"method": "r²SCAN", "program": "our DFT code", "energy_above_hull_meV_per_atom": 69, "magnetic_order": "none"}, "notes_on_the_results": {"notes": ["Within 1.5 eV of the Fermi level the density of states, per eV and atom and averaged over about 0.1 eV, is highest (0.32) at −0.50 eV. Within 1.5 eV of the Fermi level it is lowest (0.21) at +0.95 eV.", "The rest of the states lies in shells that aren't named, such as most elements' outer s, or in no orbital, as between the atoms. At the Fermi level it is so large that the named shells are a poor description. Most metals' empty p shells aren't projected on, so their neighbours' counts and shares take in part of that weight."]}, "run_times": {"this_property": ["Our DFT code, r²SCAN single point with density of states (19 atoms, 6×6×6 k-mesh, 11×11×11 k-mesh for the density of states): 43 s on 16 vCPUs (AMD EPYC)."]}}